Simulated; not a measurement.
{"formula": "LaCoAuGe2", "space_group": "I-4m2", "property": "magnetic ground state among collinear orders", "method": {"name": "r²SCAN", "program": "dft", "known_error": "On metals of V to Ni other than oxides and halides in our tests, it told rightly whether a magnet has a net moment or is an antiferromagnet in 82 of 96, made strong magnets' net moments 14% too large on average, and gave moments to 13 of 22 that have no magnetic order. Its competing phases and elements may have used any of our builds. Put on one zero, their energies agreed within 0.13 meV per atom in nine of ten, but about one magnetic run in fifty ended in another state."}, "notes": ["The moments are spins alone, and a site's is that within a sphere whose radius is about 0.4 of its atom's shortest bond.", "The values with spin–orbit coupling rest on a further run, with no atom moved and the spins started along c. All the others leave it out.", "The polarisation is averaged over about 0.1 eV.", "Moments that are too large can reverse the polarisation's sign, as they do in iron.", "r²SCAN puts the magnetic metals Cr, Fe and Co too low in energy beside many of their compounds, so one that has been made can seem unstable, most of all where that element is among its competing phases.", "In our tests r²SCAN made most magnetic metals' net moments too large, a few by over half. A weak moment can be several times too large, and even a large one may not be real."], "caution": "Some of these results are doubtful; see the notes after them.", "structure": {"cell": {"a": 4.285, "c": 10.505}, "sites": [["La", "2a", 0, 0, 0], ["Co", "2c", 0, 0.5, 0.25], ["Au", "2d", 0, 0.5, 0.75], ["Ge", "4e", 0, 0, 0.3793]], "relaxed_in": "r²SCAN", "starting_structure": "a calculated one from the Open Quantum Materials Database"}, "values": {"magnetic_order": "ferromagnetic", "kind_of_order_is_decided_in_this_method": true, "net_moment_μB_per_formula_unit": 1.71, "magnetisation_T": 0.21, "site_moments_μB": {"Co": 1.74, "Au": 0.05}, "spin_polarisation_at_fermi_level_percent": 0, "with_spin_orbit": {"sizes_of_spin_moments_μB": {"Co": 1.74}, "net_spin_moment_μB_per_formula_unit": 1.71}, "without_it_on_the_same_k_points": {"sizes_of_spin_moments_μB": {"Co": 1.74}, "net_spin_moment_μB_per_formula_unit": 1.71}, "list_of_orders": [{"order": "parallel spins", "energy_meV_per_magnetic_atom": 0}, {"order": "spins opposed in none of the Co–Co pairs at 4.28 Å and 1/3 at 6.06 Å", "energy_meV_per_magnetic_atom": 11.2}, {"order": "spins opposed in all of the Co–Co pairs at 4.28 Å and 1/3 at 6.06 Å", "energy_meV_per_magnetic_atom": 11.9}, {"order": "spins opposed in none of the Co–Co pairs at 4.28 Å and 2/3 at 6.06 Å", "energy_meV_per_magnetic_atom": 25}]}, "ground_state": {"method": "r²SCAN", "program": "dft", "energy_above_hull_meV_per_atom": 59}, "notes_on_the_results": {"notes": ["By their coarse meshes of k-points, the list's energies can be several meV off.", "This is the lowest state found from six collinear starts. The list's distances and energies, per Co, are from rougher runs with fewer k-points, on the structure relaxed from parallel spins. With the full k-points, and relaxed only where that promised a gain, the best other state of short period (spins opposed in all of the pairs at 4.28 Å and 1/3 at 6.06 Å) lies 15.0 meV per Co higher. An order that turns over less often, as with two layers up and two down, or unevenly, as with one spin in four, lies closer to parallel spins, at +6.5 meV per Co with the full k-points, but isn't counted as the best other state. The list leaves out further states, from +67 up."]}}